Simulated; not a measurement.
{"formula": "KNiPuS3", "space_group": "Cmcm", "property": "electric field gradients and quadrupole couplings", "method": {"name": "r²SCAN", "program": "our DFT code", "known_error": "In our tests on 74 crystals, none a known magnet or with a U, 83 quadrupole couplings lay typically 10% from the measured ones, but small ones can be far off, and in four salts with nearly degenerate d orbitals Fe's Mössbauer splittings were mostly 1.6 to 3 times too large."}, "notes": ["The gradients are for atoms at rest. Vzz is the tensor's principal value of largest size. A coupling is the size of eQVzz/h, for the isotope's tabulated quadrupole moment Q (Stone, IAEA, INDC(NDS)-0833, 2021). A site's number counts its element's sites in the structure's order.", "Spin–orbit coupling is left out, which can move the gradients at and beside Pu. In our tests it moved some heavy elements' by next to nothing, and Bi's in Bi₂Se₃ by over half.", "The gradient at Ni is less sure than the known error says. In our repeats of gradients over 0.3 × 10²¹ V/m² that passed our other checks, our DFT code's and VASP's sizes differed by over a quarter at 17 of 48 sites of Ni and 12 of 44 of Ir, against 4% of all others.", "The gradients are those of the magnetic state, whose order, uneven filling of the orbitals or slight distortion can give a site a gradient or an asymmetry that the structure's symmetry forbids. Where it makes a site's atoms differ, the largest is given. An NQR line leaves out the hyperfine field of that order, which would split it.", "The remaining notes are on the crystal's structure and ground state.", "A partly filled 5f shell has several states in r²SCAN, and a calculation can end in one that is up to 0.1 eV per atom above the lowest, with another gap and another ranking of the magnetic orders.", "r²SCAN puts the filled 5f levels of plutonium too high and the empty ones too low, so the real gap may be much wider than r²SCAN's.", "r²SCAN can choose the wrong magnetic order, or give one to a crystal that really has none."], "caution": "The crystal's structure or ground state is in some doubt; see the notes after the results.", "values": {"sites": {"K": {"Vzz_1e21_V_per_m2": -0.5, "asymmetry": 0.48, "Vzz_axis": "along b", "isotope": "39K", "quadrupole_coupling_size_MHz": 0.723, "highest_NQR_line_MHz": 0.375}, "Ni": {"Vzz_1e21_V_per_m2": -11.0, "asymmetry": 0.33, "isotope": "61Ni", "quadrupole_coupling_size_MHz": 43.3, "highest_NQR_line_MHz": 22.0}, "Pu": {"Vzz_1e21_V_per_m2": null}, "S1": {"Vzz_1e21_V_per_m2": -4.65, "asymmetry": 0.77, "isotope": "33S", "quadrupole_coupling_size_MHz": 7.8, "highest_NQR_line_MHz": 4.27}, "S2": {"Vzz_1e21_V_per_m2": 5.73, "asymmetry": 0.1, "isotope": "33S", "quadrupole_coupling_size_MHz": 9.62, "highest_NQR_line_MHz": 4.82}}}, "structure": {"cell": {"a": 3.969, "b": 13.761, "c": 10.358}, "sites": [["K", "4c", 0, 0.2591, 0.25], ["Ni", "4c", 0, 0.5339, 0.25], ["Pu", "4a", 0, 0, 0], ["S", "4c", 0, 0.9459, 0.25], ["S", "8f", 0, 0.376, 0.568]], "relaxed_in": "r²SCAN", "starting_structure": "a calculated one from the Open Quantum Materials Database"}, "ground_state": {"method": "r²SCAN", "program": "our DFT code", "energy_above_hull_meV_per_atom": 4, "magnetic_order": "antiferromagnetic", "kind_of_order_is_decided_in_this_method": false}, "notes_on_the_results": {"notes": ["In 10²¹ V/m², Vzz comes out as −7.98 (asymmetry 0.39) at Pu. That isn't given as a value, since the f shell may be partly filled, and this calculation can't be relied on for which of its orbitals are filled.", "The remaining notes are on the crystal's structure and ground state.", "The ground state's moments on plutonium are the spins alone, without the orbital moments that spin–orbit coupling brings. The real moments on plutonium, and their order, may be quite different, or they may vanish.", "The magnetic order is undecided, since the lowest states are too close to rank with confidence."]}, "run_times": {"this_property": ["Our DFT code, r²SCAN single point with electric field gradients, 2 runs (24 atoms, spin-polarised): 2.7 min (168 k-points) and 3.8 min (360 k-points) on 16 vCPUs (Intel Xeon)."]}}